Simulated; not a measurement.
{"material": "rock-salt CaO with 1 Sr for Ca in 16 formula units, stress-free", "wanted": "its energy against competing phases", "series": ["rock-salt MO with 1 Sr for M in 16 formula units, stress-free: M changes", "rock-salt CaO with 1 M for Ca in 16 formula units, stress-free: M changes", "rock-salt CaO with n times 1 Sr for Ca, with its cations in a quasi-random order, stress-free: the share changes"], "method": "Plane-wave PAW DFT in VASP 6.6.1 (a patched build, r10), at 0 K and without spin, in a neutral periodic cell, Ca₁₅SrO₁₆. It has a cutoff of 600 eV, mostly the GW potentials, a correction for Pulay stress, and 16 k-points, moved a quarter of a step off Γ. The learned potential PET-MAD searched for distortions from 34 shaken starts, and PBEsol relaxed its lowest minimum. Each functional relaxed the atoms and the lattice itself, and went on downhill wherever a vibration at Γ was unstable, alone or with a strain, whose stiffness was taken from the learned potential. So only distortions with this cell's period were tried. Each other phase has its own search and relaxations, in a cell and on a k-mesh of its own. HSE06's energies are for the r²SCAN+rVV10 structures, as PBEsol's on a fine k-mesh plus the hybrid's change from it on a coarse one.", "definitions": "A formula unit is that of the undoped host, CaO, with its share of any added or missing atoms. Energies have no zero-point or thermal part, and no surfaces. A cell's framework is the bonds of the cations on Ca's sites, up to 1.3 times each one's mean length. The cell counts as its phase while it keeps most of the ideal framework's bonds, gains few others, and keeps roughly its shape, so it may be tilted, distorted, or rebuilt around a dopant. Coordinations are Hoppe's effective ones. Other compounds of these elements, which weren't tried, may lie lower.", "known_errors": ["Against measurements, where the first method is judged by marks that were set beforehand.", "Whether (Be,Mg)O films grow as rock salt or as wurtzite, in r²SCAN+rVV10, PBEsol, the LDA and HSE06: it's right in 2, 2, 2 and 2 of 2 (mark 100%). That passes.", "No energy of splitting has a check against measurements.", "In four cases, finer k-meshes moved these energies by up to 1.5 meV per formula unit (6% of that difference), and HSE06's by up to 4 meV (1% of that one).", "A doped cell is one arrangement, and not an average over them. So the arrangement, and the cell's shape, can decide the sign of a change, and of a trend with the share.", "The learned potential slightly favours polar forms. Of the first 135 cells that were searched again from another seed, two ended lower, by 1 and 4 meV per formula unit. "], "a_formula_unit_could_split_into": {"rock-salt CaO": 0.937, "rock-salt SrO": 0.063}, "its energy over the compounds into which it could split, in meV per formula unit": {"r²SCAN+rVV10": 17.9, "PBEsol": 16.7, "LDA": 18.4, "HSE06": 18.0, "methods_agree_on_the_sign": "yes"}, "each_phase_in_r²SCAN+rVV10": {"rock-salt": {"space_group": "Im-3m", "a_b_c_A": [4.802, 4.802, 4.802], "volume_per_formula_unit_A3": 27.69, "mean_bond_A_and_coordination": {"Ca": [2.396, 6.0], "Sr": [2.469, 6.0]}, "framework's_bonds": {"ideal": 96, "lost": 0, "new": 0}, "largest_shift_from_an_ideal_site_A": 0.07, "HSE06_gap_eV": 5.29}, "rock-salt CaO": {"space_group": "Fm-3m", "a_b_c_A": [4.777, 4.777, 4.777], "volume_per_formula_unit_A3": 27.25, "mean_bond_A_and_coordination": {"Ca": [2.388, 6.0]}, "framework's_bonds": {"ideal": 48, "lost": 0, "new": 0}, "largest_shift_from_an_ideal_site_A": 0.0, "HSE06_gap_eV": 5.34}, "rock-salt SrO": {"space_group": "Fm-3m", "a_b_c_A": [5.142, 5.142, 5.142], "volume_per_formula_unit_A3": 33.99, "mean_bond_A_and_coordination": {"Sr": [2.571, 6.0]}, "framework's_bonds": {"ideal": 48, "lost": 0, "new": 0}, "largest_shift_from_an_ideal_site_A": 0.0, "HSE06_gap_eV": 4.81}}, "run_times": ["a search with the learned potential PET-MAD, 3 runs (16 to 32 atoms): 34 to 51 s each on 16 vCPUs (AMD EPYC).", "PBEsol relaxation in VASP, 2 runs (32 atoms): 253 to 336 s each on 32 vCPUs (AMD EPYC, Intel Xeon).", "PBEsol forces on displaced atoms in VASP (32 atoms): 891 s on 32 vCPUs (AMD EPYC).", "r²SCAN+rVV10 relaxation in VASP (32 atoms): 1,469 s on 32 vCPUs (AMD EPYC).", "PBEsol permittivity and Born charges by perturbation theory in VASP, 2 runs (32 atoms): 940 to 992 s each on 32 vCPUs (AMD EPYC).", "r²SCAN+rVV10 forces on displaced atoms in VASP, 2 runs (32 atoms): 507 to 1,097 s each on 32 vCPUs (AMD EPYC, Intel Xeon).", "r²SCAN+rVV10 relaxation under constant forces in VASP (32 atoms): 999 s on 32 vCPUs (AMD EPYC).", "r²SCAN+rVV10 levels on a fine mesh in VASP (32 atoms): 476 s on 32 vCPUs (AMD EPYC).", "PBEsol relaxation under constant forces in VASP (32 atoms): 274 s on 32 vCPUs (AMD EPYC).", "PBEsol levels on a fine mesh in VASP, 2 runs (32 atoms): 312 to 344 s each on 32 vCPUs (AMD EPYC, Intel Xeon).", "LDA relaxation in VASP (32 atoms): 1,055 s on 32 vCPUs (Intel Xeon).", "LDA forces on displaced atoms in VASP (32 atoms): 551 s on 32 vCPUs (AMD EPYC).", "LDA permittivity and Born charges by perturbation theory in VASP (32 atoms): 1,091 s on 32 vCPUs (AMD EPYC).", "LDA relaxation under constant forces in VASP (32 atoms): 291 s on 32 vCPUs (AMD EPYC).", "LDA levels on a fine mesh in VASP (32 atoms): 202 s on 32 vCPUs (Intel Xeon).", "HSE06 single point in VASP, 3 runs (16 to 32 atoms): 238 to 1,885 s each on 32 vCPUs (AMD EPYC, Intel Xeon).", "dielectric-dependent hybrid single point in VASP (32 atoms): 1,734 s on 32 vCPUs (Intel Xeon).", "PBEsol relaxation in VASP, 4 runs (16 atoms): 96 to 211 s each on 16 vCPUs (AMD EPYC).", "PBEsol forces on displaced atoms in VASP, 2 runs (16 atoms): 248 to 356 s each on 16 vCPUs (AMD EPYC).", "r²SCAN+rVV10 relaxation in VASP, 2 runs (16 atoms): 925 to 951 s each on 16 vCPUs (AMD EPYC).", "PBEsol permittivity and Born charges by perturbation theory in VASP, 2 runs (16 atoms): 528 to 752 s each on 16 vCPUs (AMD EPYC).", "r²SCAN+rVV10 forces on displaced atoms in VASP, 2 runs (16 atoms): 694 to 888 s each on 16 vCPUs (AMD EPYC).", "LDA relaxation in VASP, 2 runs (16 atoms): 184 to 299 s each on 16 vCPUs (AMD EPYC).", "LDA forces on displaced atoms in VASP, 2 runs (16 atoms): 131 to 158 s each on 16 vCPUs (AMD EPYC, Intel Xeon).", "PBEsol levels on a fine mesh in VASP, 2 runs (16 atoms): 141 to 185 s each on 16 vCPUs (AMD EPYC, Intel Xeon)."]}